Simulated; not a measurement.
{"formula": "LiLaBiH", "space_group": "P4/nmm", "property": "orbital make-up of the electronic states", "method": {"name": "r²SCAN, with Löwdin's projections of the states", "program": "our DFT code", "known_error": "In our tests on 61 crystals, our DFT code and VASP agreed within 0.05 eV on a centre and 1 point on a share nine times in ten, but another choice of orbitals often changes a share by 10 to 60% of itself, and typically moves a centre by 0.1 eV, or by 0.3 for an early metal's d and 0.7 for a metal's p."}, "notes": ["Our DFT code projects the states on free atoms' orbitals, made orthogonal by Löwdin's method, and our own script averages over energy, so counts and shares are approximate.", "A shell's centre is the mean energy of the middle 80% of its filled states, over all its element's atoms, and its marks are the means around their 10% and 90% points. Its count includes its share of the bonds, so a formally empty shell has one too.", "Energies are from the valence-band top, and states are counted down to −12 eV, or −17 for La 5d, Bi 6s and Bi 6p. A shell may have gaps between its marks, so its centre is a mean and needn't be a level. Weight in a distant band can pull a mark far out, and the centre too.", "The shares of the highest filled and the lowest empty state are means over any states that are degenerate with them. Those within 0.3 eV can differ, since a flatter band nearby can outweigh that state.", "The rest of the states lies in shells that aren't named, such as most elements' outer s, or in no orbital, as between the atoms. Most metals' empty p shells aren't projected on, so their neighbours' counts and shares take in part of that weight.", "The d shell of La is wide enough to take in part of the neighbours' states, so its weight in the filled states can be too high.", "The f shell of La is empty in the free atom, so its count is mixed in from other states, and its weight in the filled states depends much on the projection.", "r²SCAN puts the empty f levels of La too low, so their share of the lowest empty states can be too high.", "These states are calculated without spin–orbit coupling, which would split Bi 6p, and could mix or swap the make-up of the band edges.", "The remaining notes are on the crystal's structure and ground state.", "The ground state's two gaps alone don't show whether spin–orbit coupling has inverted the bands.", "Without spin–orbit coupling, the gap in r²SCAN of a compound of Pb, Bi or Po can be far wider than the real one, as it is in PbTe and Bi₂Te₃.", "With spin–orbit coupling a gap in r²SCAN is usually too narrow, unless the bands are inverted, so it needn't be nearer the real one than the gap without."], "structure": {"origin_choice": 2, "cell": {"a": 4.439, "c": 8.567}, "sites": [["Li", "2a", 0.75, 0.25, 0], ["La", "2c", 0.25, 0.25, 0.3679], ["Bi", "2c", 0.25, 0.25, 0.7889], ["H", "2b", 0.75, 0.25, 0.5]], "relaxed_in": "r²SCAN", "starting_structure": "a calculated one from the Alexandria database"}, "values": {"filled_shells": {"La 5d": {"electrons_per_atom": 1.9, "centre_eV": null, "lower_mark_eV": null, "upper_mark_eV": -1.4}, "La 4f": {"electrons_per_atom": 0.2, "centre_eV": -2.01, "lower_mark_eV": -4.8, "upper_mark_eV": -0.7}, "Bi 6s": {"electrons_per_atom": 1.6, "centre_eV": -10.75, "lower_mark_eV": -11.0, "upper_mark_eV": -10.2}, "Bi 6p": {"electrons_per_atom": 4.1, "centre_eV": -2.17, "lower_mark_eV": -3.4, "upper_mark_eV": -1.1}, "H 1s": {"electrons_per_atom": 1.1, "centre_eV": -4.71, "lower_mark_eV": -5.2, "upper_mark_eV": -2.7}}, "shares_within_0.3_eV_of_the_valence_band_top_percent": {"Bi 6p": 67, "La 4f": 15, "H 1s": 11, "La 5d": 3, "the rest": 3}, "shares_within_0.3_eV_of_the_conduction_band_bottom_percent": {"La 5d": 75, "La 4f": 11, "Bi 6p": 3, "Bi 6s": 1, "the rest": 9}, "shares_of_the_highest_filled_state_percent": {"Bi 6p": 68, "La 4f": 18, "H 1s": 13, "the rest": 1}, "shares_of_the_lowest_empty_state_percent": {"La 5d": 81, "La 4f": 12, "the rest": 6}}, "ground_state": {"method": "r²SCAN", "program": "our DFT code", "energy_above_hull_meV_per_atom": 0, "magnetic_order": "none"}, "notes_on_the_results": {"notes": ["Part of La 5d lies far down, among the s bands, which pull its lower mark down to −6.9 eV, and can pull its centre too, which comes out at −3.10 eV, so neither is given as a value."]}, "run_times": {"this_property": ["Our DFT code, r²SCAN single point with density of states (8 atoms, 196 k-points, 1,183-point k-mesh for the density of states): 16 s on 16 vCPUs (Intel Xeon)."]}}